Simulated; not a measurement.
{"formula": "RbCaNpBr6", "space_group": "P-31c", "property": "electric field gradients and quadrupole couplings", "method": {"name": "r²SCAN+U (U = 1 eV on Np)", "program": "dft", "known_error": "In our tests on 74 crystals, none a known magnet or with a U, 83 quadrupole couplings lay typically 10% from the measured ones, but small ones can be far off, and in four salts with nearly degenerate d orbitals Fe's Mössbauer splittings were mostly 1.6 to 3 times too large."}, "notes": ["The gradients are for atoms at rest. Vzz is the tensor's principal value of largest size. A coupling is the size of eQVzz/h, for the isotope's tabulated quadrupole moment Q (Stone, IAEA, INDC(NDS)-0833, 2021).", "Spin–orbit coupling is left out, which can move the gradients at and beside Np. In our tests it moved some heavy elements' by next to nothing, and Bi's in Bi₂Se₃ by over half.", "The gradients are those of the magnetic state, whose order, uneven filling of the orbitals or slight distortion can give a site a gradient or an asymmetry that the structure's symmetry forbids. Where it makes a site's atoms differ, the largest is given. An NQR line leaves out the hyperfine field of that order, which would split it.", "The remaining notes are on the crystal's structure and ground state.", "The ground state's moments on neptunium are the spins alone, without the orbital moments that spin–orbit coupling brings. The real moments on neptunium, and their order, may be quite different, or they may vanish.", "With spin–orbit coupling a gap in r²SCAN+U is usually too narrow, so it needn't be nearer the real one than the gap without.", "r²SCAN+U can choose the wrong magnetic order, or give one to a crystal that really has none."], "caution": "The crystal's structure or ground state is in some doubt; see the notes after the results.", "structure": {"cell": {"a": 7.596, "c": 14.595}, "sites": [["Rb", "2b", 0, 0, 0], ["Ca", "2c", "1/3", "2/3", 0.25], ["Np", "2d", "2/3", "1/3", 0.25], ["Br", "12i", -0.002, 0.3689, 0.638]], "relaxed_in": "r²SCAN+U (U = 1 eV on Np)", "starting_structure": "a calculated one from the Alexandria database"}, "values": {"sites": {"Rb": {"Vzz_1e21_V_per_m2": -0.39, "asymmetry": 0.0, "isotope": "87Rb", "quadrupole_coupling_size_MHz": 1.26, "highest_NQR_line_MHz": 0.629}, "Ca": {"Vzz_1e21_V_per_m2": 0.158, "asymmetry": 0.0, "isotope": "43Ca", "quadrupole_coupling_size_MHz": 0.156, "highest_NQR_line_MHz": 0.033}, "Np": {"Vzz_1e21_V_per_m2": null}, "Br": {"Vzz_1e21_V_per_m2": -6.88, "asymmetry": 0.54, "Vzz_axis": "at 87° to its shortest bond (to Ca)", "isotope": "79Br", "quadrupole_coupling_size_MHz": 51.3, "highest_NQR_line_MHz": 26.9}}}, "ground_state": {"method": "r²SCAN+U", "program": "dft", "energy_above_hull_meV_per_atom": 24, "magnetic_order": "ferromagnetic", "kind_of_order_is_decided_in_this_method": false}, "notes_on_the_results": {"notes": ["In 10²¹ V/m², Vzz comes out as +6.71 (asymmetry 0.00) at Np. That isn't given as a value, since the f shell may be partly filled, and this calculation can't be relied on for which of its orbitals are filled.", "By Löwdin's projections, Br's p orbital along the axis of Vzz holds 1.88 electrons, and the two across it 1.81 each on average. These counts move charge from anions to cations, so they compare only between sites with like neighbours, and to about 0.03 electron. In our tests an imbalance of under 0.2 electron followed the gradient poorly.", "The remaining notes are on the crystal's structure and ground state.", "The magnetic order is undecided, since the lowest states are too close to rank with confidence. The spins lie 7.6 Å or more apart and hardly couple, so they would be paramagnetic at all but the lowest temperatures.", "The electrons with a U may settle in several states, and this is the lowest that a search found in this cell."]}, "run_times": {"this_property": ["r²SCAN+U single point with electric field gradients (18 atoms, 75 k-points, spin-polarised): 40 s on 16 vCPUs (Intel Xeon).", "r²SCAN+U single point (18 atoms, 75 k-points, spin-polarised): 28 s on 16 vCPUs (AMD EPYC).", "Together these used 18 vCPU-minutes."]}}